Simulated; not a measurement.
{"formula": "Tm2S3", "space_group": "R-3c", "property": "lattice thermal conductivity", "of": {"temperature_K": 300}, "method": {"name": "the phonons' Boltzmann equation with three-phonon, four-phonon and isotope scattering, and wave-like tunnelling between branches, on forces from r²SCAN", "program": "Our DFT code, phono3py 4.13 and FourPhonon 1.3, with our own scripts for the force constants", "known_error": "In our test of r²SCAN near 300 K on 44 crystals that are bonded in three dimensions, it lay typically 13% above single crystals' measured values and 50% above polycrystals', and one in ten was off by a factor of 2."}, "notes": ["The conductivity is a mean over directions, for the perfect lattice as it is at 0 K, whether or not that survives to this temperature.", "The force constants were fitted to the forces in 96 randomly displaced supercells, with Born charges found by perturbation theory in our DFT code with r²SCAN.", "The strongest bonds set the cubic forces' share, which says little of a loosely held atom.", "The carriers' medians are weighted by the heat that each mode carries, and that of the free path needn't be the product of the other two. These medians follow whichever modes still carry the heat, so more scattering can raise them.", "Branches are counted from the lowest at each wavevector.", "The phonons' mesh has 1,089 wavevectors, and a listed mode's share of the heat is that of all its equivalent wavevectors together. The modes nearest Γ also stand for the longer waves that the mesh misses, so their shares, and those of the lowest frequencies, depend on the mesh.", "Tunnelling between branches is in the conductivity, and is left out of the shares of the heat and of the medians.", "The 4f levels of Tm, which scatter phonons and hold heat in a real crystal, are left out.", "Wavevectors q are in the reciprocal axes of the conventional cell.", "Our tests of these vibrations against measurement had no crystal with a partly filled 4f shell in the core.", "The remaining notes are on the crystal's structure and ground state.", "A real form can lie above another if it is made at high pressure or temperature. DFT can also misrank two forms, as r²SCAN puts rutile above anatase, and hcp Co above bcc.", "Tm is calculated as trivalent, with its 4f electrons held in the core, so their moment and levels are left out. Its PAW file is pslibrary's, regenerated with an added f projector that was set by agreement with VASP.", "Tm's empty 4f level may really lie below the conduction band, and narrow the gap.", "The gap in r²SCAN is usually too narrow, unless a real 4f level lies inside it."], "caution": "The crystal's structure or ground state is in some doubt; see the notes after the results.", "values": {"conductivity_W_per_m_K": 6.2, "conductivity_by_axis_W_per_m_K": {"a": 5.7, "b": 5.7, "c": 7.3}, "isotopically_pure_conductivity_W_per_m_K": 6.2, "conductivity_in_100_nm_grains_W_per_m_K": 3.1, "conductivity_by_axis_within_one_100_nm_grain_W_per_m_K": {"a": 2.9, "b": 2.9, "c": 3.5}, "frequency_below_which_heat_is_carried_in_100_nm_grains_cm-1": {"50%": 55, "90%": 126}, "percent_of_heat_by_the_lowest_three_branches_in_100_nm_grains": 60, "lattice_thermal_diffusivity_mm2_per_s": 3.9, "isochoric_heat_capacity_MJ_per_m3_K": 1.59, "heat_carriers": {"median_free_path_nm": 120, "median_speed_km_per_s": 2.2, "median_lifetime_ps": 41, "percent_of_heat_capacity_that_carries_half_the_heat": 0.56}, "frequency_below_which_heat_is_carried_cm-1": {"50%": 36, "90%": 101}, "percent_of_heat_by_frequency_cm-1": {"0 to 20": 17, "20 to 40": 36, "40 to 60": 23, "60 to 80": 8, "80 to 100": 5, "100 to 120": 4, "120 to 140": 3, "over 140": 3}, "percent_of_heat_by_branch": {"1": 28, "2": 19, "3": 32, "4": 2, "5": 1, "6": 2, "7 to 30": 15}, "modes_that_carry_the_most_heat": [{"branch": 3, "at": "q = (1/11, 0, 0)", "equivalent_wavevectors": 6, "frequency_cm-1": 24, "speed_km_per_s": 4.5, "lifetime_ps": 160, "percent_of_heat": 8.4}, {"branch": 3, "at": "q = (0, 0, 1/3)", "equivalent_wavevectors": 2, "frequency_cm-1": 26, "speed_km_per_s": 4.2, "lifetime_ps": 260, "percent_of_heat": 5.4}, {"branch": 1, "at": "q = (1/11, 0, 0)", "equivalent_wavevectors": 6, "frequency_cm-1": 11, "speed_km_per_s": 2.1, "lifetime_ps": 320, "percent_of_heat": 3.6}, {"branch": 1, "at": "q = (1/11, 0, 1/3)", "equivalent_wavevectors": 6, "frequency_cm-1": 18, "speed_km_per_s": 2.2, "lifetime_ps": 280, "percent_of_heat": 3.3}, {"branch": 3, "at": "q = (1/11, 0, 1/3)", "equivalent_wavevectors": 6, "frequency_cm-1": 36, "speed_km_per_s": 4.3, "lifetime_ps": 59, "percent_of_heat": 2.8}, {"branch": 1, "at": "q = (0, 1/11, 1/3)", "equivalent_wavevectors": 6, "frequency_cm-1": 18, "speed_km_per_s": 2.2, "lifetime_ps": 220, "percent_of_heat": 2.7}, {"branch": 3, "at": "q = (1/11, 1/11, 0)", "equivalent_wavevectors": 6, "frequency_cm-1": 40, "speed_km_per_s": 4.3, "lifetime_ps": 58, "percent_of_heat": 2.2}, {"branch": 2, "at": "q = (1/11, 0, 0)", "equivalent_wavevectors": 6, "frequency_cm-1": 13, "speed_km_per_s": 2.5, "lifetime_ps": 140, "percent_of_heat": 2.2}], "heat_capacity_weighted_anharmonic_linewidth_percent_of_frequency": 1.8, "cubic_forces_at_classical_thermal_displacements_percent_of_harmonic": 18, "four_phonon_percent_of_heat_carrying_phonons_scattering": 6, "tunnelling_percent_of_conductivity": 2}, "structure": {"cell": {"a": 6.765, "c": 18.269}, "sites": [["Tm", "12c", 0, 0, 0.1506], ["S", "18e", 0.3031, 0, 0.25]], "relaxed_in": "r²SCAN", "starting_structure": "a measured one from the Crystallography Open Database"}, "ground_state": {"method": "r²SCAN", "program": "our DFT code", "energy_above_hull_meV_per_atom": 13, "magnetic_order_without_4f_moments": "none"}, "notes_on_the_results": {"notes": ["The conductivity would be 6% higher without four-phonon scattering, and unchanged in the relaxation-time approximation.", "Our own correction for the longest sound waves, which phono3py's mesh samples poorly, gives 15% of the conductivity.", "The grains' walls are taken to scatter every phonon. The conductivity in grains includes 0.14 W/(m K) of tunnelling, which was calculated again with the walls' scattering added to the modes' widths. The values by axis within one grain include tunnelling.", "By the fitted force constants, the lowest optical mode at Γ is 72 cm⁻¹, moving the atoms mostly along c, with 89% of its kinetic energy on Tm and 11% on S; and the lowest mode of the waves that double the cell, at q = (0, 1/2, 1), is 50 cm⁻¹, with 81% of its kinetic energy on Tm and 19% on S. A mode can be low because its atoms are heavy, so these shares needn't show which atom is held most loosely.", "A separate calculation of its harmonic spectrum, by frozen waves, found no imaginary mode at its own wavevectors.", "The remaining notes are on the crystal's structure and ground state.", "The crystal lies 13 meV per atom above another structure of this formula, a measured one (COD 1537163) in space group Ia-3."]}, "run_times": {"this_property": ["Drawing of randomly displaced supercells: 1 s on 4 vCPUs (AMD EPYC).", "Our DFT code, r²SCAN single point, 86 runs: from 10 s (50 atoms, 6 k-points) to 58 s (50 atoms, 12 k-points) on 16 vCPUs, summing to 22 min.", "Our DFT code, r²SCAN single point, 14 runs (30 atoms): from 17 s (9 k-points) to 25 s (12 k-points) on 4 vCPUs (Intel Xeon), summing to 5.0 min.", "Our DFT code, r²SCAN DFPT permittivity and Born charges with their ground state (10 atoms, 50 k-points, 72-point k-mesh for the field's response in a reduced basis, 600-point k-mesh for the sum of the electric susceptibility): 68 s on 16 vCPUs (AMD EPYC).", "phono3py and FourPhonon, phonon Boltzmann transport with three-phonon scattering and randomly sampled four-phonon processes, after a fit of force constants to given forces (10 atoms, 1,089 three-phonon q-points): 4.0 min on 16 vCPUs (Intel Xeon).", "Together these used 7.6 vCPU-hours."]}}